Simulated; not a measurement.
{"formula": "Fr3Co2Cl8", "space_group": "R-3m", "property": "orbital make-up of the electronic states", "method": {"name": "r²SCAN+U+rVV10 (U = 2.3 eV on Co), with Löwdin's projections of the states", "program": "our DFT code", "known_error": "In our tests on eleven compounds of Cr to Ni, VASP's U, which acts on other orbitals than our DFT code's, gave the d states 1 to 9 points more of the valence edge, in one made the lowest empty state another band's, and moved the d states' centre up by up to 0.4 eV and the anion's p down by up to 0.6 in the five where those were compared, while another choice of orbitals often changes a share by 10 to 60% of itself."}, "notes": ["Our DFT code projects the states on free atoms' orbitals, made orthogonal by Löwdin's method, and our own script averages over energy, so counts and shares are approximate.", "A shell's centre is the mean energy of the middle 80% of its filled states, over all its element's atoms, and its marks are the means around their 10% and 90% points. Its count includes its share of the bonds, so a formally empty shell has one too.", "Energies are from the Fermi level, and states are counted down to −12 eV, or −17 for Cl 3p. A shell may have gaps between its marks, so its centre is a mean and needn't be a level. Weight in a distant band can pull a mark far out, and the centre too.", "The U lowers the filled states of the shell that it acts on and raises the empty ones, so these figures depend on its size.", "Densities of states are of both spins, and are converged to about 5%, except beside narrow peaks and in dips. Those at the Fermi level are averaged over about 0.1 eV, so beside a steep edge they take in its tail.", "The empty d shell of Fr isn't projected on, though those of Ca, Sr and Ba are. So the other atoms' figures take in part of that weight, and can read up to about a fifth higher than they would beside one of those three.", "The rest of the states lies in shells that aren't named, such as most elements' outer s, or in no orbital, as between the atoms. Most metals' empty p shells aren't projected on, so their neighbours' counts and shares take in part of that weight.", "The values leave out spin–orbit coupling.", "The remaining notes are on the crystal's structure and ground state.", "Nearly all the compounds of Fr from which the hull is built are copies of like elements' compounds, so a missing competing phase is likelier than usual.", "r²SCAN+U+rVV10 can choose the wrong magnetic order, or give one to a crystal that really has none."], "caution": "The crystal's structure or ground state is in some doubt; see the notes after the results.", "structure": {"cell": {"a": 7.211, "c": 28.329}, "sites": [["Fr", "3a", 0, 0, 0], ["Fr", "6c", 0, 0, 0.2082], ["Co", "6c", 0, 0, 0.4096], ["Cl", "6c", 0, 0, 0.3314], ["Cl", "18h", 0.1667, 0.8333, 0.5629]], "relaxed_in": "r²SCAN+U+rVV10 (U = 2.3 eV on Co)", "starting_structure": "a guess, made by putting other elements into another crystal's structure, with its cell estimated from like compounds, by learned potentials and a fit to DFT's volumes"}, "values": {"filled_shells": {"Co 3d": {"electrons_per_atom": 7.1, "centre_eV": -3.74, "lower_mark_eV": -5.5, "upper_mark_eV": -0.7}, "Cl 3p": {"electrons_per_atom": 5.6, "centre_eV": -1.83, "lower_mark_eV": -3.7, "upper_mark_eV": -0.8}}, "states_at_the_fermi_level_per_eV_per_atom": 0.67, "mean_states_per_eV_per_atom_in_ranges_from_the_fermi_level": {"−1.5 to 0 eV": 1.19, "−0.3 to 0 eV": 0.26, "0 to 0.3 eV": 0.26, "0 to 1.5 eV": 0.051}, "shares_at_the_fermi_level_percent": {"Co 3d": 59, "Cl 3p": 40, "the rest": 2}, "states_at_the_fermi_level_per_eV_per_atom_of_its_element": {"Co 3d": 2.54, "Cl 3p": 0.43}}, "ground_state": {"method": "r²SCAN+U+rVV10", "program": "our DFT code", "energy_above_hull_meV_per_atom": 45, "magnetic_order": "antiferromagnetic", "kind_of_order_is_decided_in_this_method": false}, "notes_on_the_results": {"notes": ["Within 1.5 eV of the Fermi level the density of states, per eV and atom and averaged over about 0.1 eV, is highest (2.58) at −1.25 eV. It stays above half of that from −1.48 to −0.78 eV. Within 1.5 eV of the Fermi level it is lowest (0.000) at +1.35 eV.", "The remaining notes are on the crystal's structure and ground state.", "The magnetic order is undecided, since the lowest states are too close to rank with confidence.", "In its magnetic order, a distortion strains the crystal by up to 0.6% and shifts atoms by up to 0.03 Å, which is averaged out in the structure that is given.", "The electrons with a U may settle in several states, and this is the lowest that a search found in this cell.", "The crystal comes out as a metal with its U, which suits insulators: a U favours moments, and an order of charges or orbitals that would open a gap can be missed."]}, "run_times": {"this_property": ["Our DFT code, r²SCAN+U+rVV10 single point with density of states (26 atoms, 60 k-points, 378-point k-mesh for the density of states, spin-polarised): 6.2 min on 16 vCPUs (Intel Xeon)."]}}